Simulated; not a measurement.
{"series": "RuCp2* → Ru(Cp)* + (Cp)* (Cp is cyclopentadienyl, C5H5) on Ru(10-15)", "what_changes": "the layer that covers the face", "about": "These values are gathered from the members' own records, and the series may have further members that aren't given here. A pair of members is compared in the methods that have both. The methods disagree on it if two put it in opposite orders, each by more than any stated margin, and it's otherwise too close to tell if one is within that margin. Signs are counted likewise. A percentage is null where the mean size is within the margin. Agreement between methods doesn't show that they're right.", "quantities": [{"quantity": "the top above the free molecule, in eV", "methods_and_checks": ["Plane-wave PAW DFT. rev-vdW-DF2 made the structures and vibrations, from starts that learned potentials proposed, and r²SCAN+rVV10, optB88-vdW and RPBE are single points on those structures. optB88-vdW is close kin to rev-vdW-DF2, so their agreement shows little. RPBE has no dispersion, so it binds large fragments too weakly, to the slab and to each other. A star marks what is adsorbed. Energies are electronic, with no zero-point energy unless they say so. PET-MAD ran with D3 dispersion. A covered cell keeps its whole layer, and no barrier to getting through that is counted. Against 15 barriers of small molecules on Ru, Rh, Ir and NiAl, derived from measurements (three are those of functionals that match molecular beams, one of them RPBE), the mean absolute error was 0.41 eV (46% of the mean size) in rev-vdW-DF2, 0.50 (55%) in r²SCAN+rVV10, 0.35 (39%) in optB88-vdW and 0.16 (18%) in RPBE. On average rev-vdW-DF2 put the 7 from the gas 0.56 eV (77%) too low, the 5 splittings on the surface 0.29 eV (31%) too low and the 3 recombinations 0.28 eV (22%) too high. In rev-vdW-DF2, 29 differences between them of over 0.2 eV (0.87 on average) were 58% off, and 86% had the right sign. So rev-vdW-DF2 missed our pass mark (0.2 eV and 25%, with differences under 50% off and 85% right in sign). RPBE met it. Trends between faces are barely tested. No measured case had a halogen, a precursor or a large ligand, or was on Mo or a silicide. That check is of clean faces. Among spectators only two values were checked, water's binding among O on Ru and CO's barrier to burning among O on Rh (with 0.44 of a layer, against the measured 0.5), and the mean absolute error was 0.18 eV (20% of the mean size) in rev-vdW-DF2, 0.33 (37%) in r²SCAN+rVV10, 0.18 (21%) in optB88-vdW and 0.27 (30%) in RPBE. These are too few for a pass."], "members": [{"member": "none", "rev-vdW-DF2": -3.32, "r²SCAN+rVV10": -3.77, "optB88-vdW": -3.08, "RPBE": -0.46}, {"member": "(Cp)*, 3 in the cell, or 1.8 a nm² (Cp is cyclopentadienyl, C5H5)", "note": "The Ru–C distance is already 2.78 Å in the minimum before this saddle, which is past what counts as a bond. Its own record lists doubts.", "rev-vdW-DF2": -2.4, "r²SCAN+rVV10": -2.77, "optB88-vdW": -2.36, "RPBE": 0.75}, {"member": "CO*, 15 in the cell, or 8.9 a nm²", "note": "Its own record lists doubts.", "r²SCAN+rVV10": -1.31, "optB88-vdW": -0.6, "RPBE": 3.91}, {"member": "NH*, 15 in the cell, or 8.9 a nm²", "note": "Its own record lists doubts.", "rev-vdW-DF2": 0.55, "r²SCAN+rVV10": 0.29, "optB88-vdW": 0.65, "RPBE": 3.95}, {"member": "O*, 15 in the cell, or 8.9 a nm²", "note": "Its own record lists doubts. ", "r²SCAN+rVV10": -2.36, "optB88-vdW": -1.79, "RPBE": 1.57}, {"member": "H*, 20 in the cell, or 11.8 a nm²", "note": "Its own record lists doubts.", "rev-vdW-DF2": -2.13, "r²SCAN+rVV10": -2.43, "optB88-vdW": -1.9, "RPBE": 0.7}]}]}